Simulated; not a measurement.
{"formula": "Li3Ag2Ge3", "space_group": "Pn-3m", "property": "Bader charges", "method": {"name": "r²SCAN, with Bader's analysis of the density", "program": "our DFT code", "known_error": "In our tests on over 100 crystals, our DFT code's and VASP's mean charges of an element differed by 0.01 e in the median, and by about 0.3 e at most, in perchlorates, where our DFT code's match a calculation with all the electrons."}, "notes": ["A Bader charge is not an oxidation state: in a salt it's usually smaller, and in an alloy it also counts how the atoms share the space.", "Our own script averages the atoms' charges, and gives any maximum of the density on a bond between two like atoms of a non-metal or metalloid to those atoms.", "Electrons between the atoms, as in an electride, count as an atom's unless the density has a maximum there."], "values": {"mean_charges_e": {"Li": 0.87, "Ag": -0.47, "Ge": -0.55}, "mean_basin_volumes_Å3": {"Li": 3.7, "Ag": 22.6, "Ge": 24.5}}, "structure": {"origin_choice": 2, "cell": {"a": 6.378}, "sites": [["Li", "2a", 0.25, 0.25, 0.25], ["Li", "4b", 0, 0, 0], ["Ag", "4c", 0.5, 0.5, 0.5], ["Ge", "6d", 0.25, 0.75, 0.75]], "relaxed_in": "r²SCAN", "starting_structure": "a calculated one from the Materials Project"}, "ground_state": {"method": "r²SCAN", "program": "our DFT code", "energy_above_hull_meV_per_atom": 127, "magnetic_order": "none"}, "run_times": {"this_property": ["Our DFT code, r²SCAN single point with Bader charges (16 atoms, 500 k-points): 24 s on 4 vCPUs (AMD EPYC)."]}}